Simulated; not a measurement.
{"formula": "CaAg4In2Ga", "space_group": "R-3m", "property": "orbital make-up of the electronic states", "method": {"name": "r²SCAN, with Löwdin's projections of the states", "program": "our DFT code", "known_error": "In our tests on 61 crystals, our DFT code and VASP agreed within 0.05 eV on a centre and 1 point on a share nine times in ten, but another choice of orbitals often changes a share by 10 to 60% of itself, and typically moves a centre by 0.1 eV, or by 0.3 for an early metal's d and 0.7 for a metal's p."}, "notes": ["Our DFT code projects the states on free atoms' orbitals, made orthogonal by Löwdin's method, and our own script averages over energy, so counts and shares are approximate.", "A shell's centre is the mean energy of the middle 80% of its filled states, over all its element's atoms, and its marks are the means around their 10% and 90% points. Its count includes its share of the bonds, so a formally empty shell has one too.", "Energies are from the Fermi level, and states are counted down to −12 eV, or −17 for In 5s, In 5p, Ga 4s and Ga 4p. A shell may have gaps between its marks, so its centre is a mean and needn't be a level. Weight in a distant band can pull a mark far out, and the centre too.", "Densities of states are of both spins, and are converged to about 5%, except beside narrow peaks and in dips. Those at the Fermi level are averaged over about 0.1 eV, so beside a steep edge they take in its tail.", "The rest of the states lies in shells that aren't named, such as most elements' outer s, or in no orbital, as between the atoms. Most metals' empty p shells aren't projected on, so their neighbours' counts and shares take in part of that weight.", "The empty d shell of Ca is projected on for the shares, and not for the counts.", "The d shell of Ca is wide enough to take in part of the neighbours' states, so its weight at the Fermi level can be too high.", "These states are calculated without spin–orbit coupling, which would split In 5p."], "values": {"filled_shells": {"Ag 4d": {"electrons_per_atom": 9.8, "centre_eV": -5.28, "lower_mark_eV": -6.1, "upper_mark_eV": -4.4}, "In 5s": {"electrons_per_atom": 1.5, "centre_eV": -5.59, "lower_mark_eV": -7.8, "upper_mark_eV": -1.4}, "In 5p": {"electrons_per_atom": 2.6, "centre_eV": -2.71, "lower_mark_eV": -6.2, "upper_mark_eV": -0.4}, "Ga 4s": {"electrons_per_atom": 1.5, "centre_eV": -6.08, "lower_mark_eV": -8.9, "upper_mark_eV": -1.0}, "Ga 4p": {"electrons_per_atom": 2.3, "centre_eV": -3.67, "lower_mark_eV": -7.0, "upper_mark_eV": -0.7}}, "states_at_the_fermi_level_per_eV_per_atom": 0.36, "mean_states_per_eV_per_atom_in_ranges_from_the_fermi_level": {"−1.5 to 0 eV": 0.33, "−0.3 to 0 eV": 0.34, "0 to 0.3 eV": 0.37, "0 to 1.5 eV": 0.38}, "shares_at_the_fermi_level_percent": {"In 5p": 42, "Ca 3d": 17, "Ga 4p": 11, "Ag 4d": 7, "Ga 4s": 5, "In 5s": 4, "the rest": 14}, "states_at_the_fermi_level_per_eV_per_atom_of_its_element": {"Ca 3d": 0.48, "Ag 4d": 0.053, "In 5s": 0.062, "In 5p": 0.6, "Ga 4s": 0.14, "Ga 4p": 0.31}}, "structure": {"cell": {"a": 4.703, "c": 26.25}, "sites": [["Ca", "3a", 0, 0, 0], ["Ag", "6c", 0, 0, 0.1355], ["Ag", "6c", 0, 0, 0.3987], ["In", "6c", 0, 0, 0.2543], ["Ga", "3b", 0, 0, 0.5]], "relaxed_in": "r²SCAN", "starting_structure": "a calculated one from the Alexandria database"}, "ground_state": {"method": "r²SCAN", "program": "our DFT code", "energy_above_hull_meV_per_atom": 136, "magnetic_order": "none"}, "notes_on_the_results": {"notes": ["Within 1.5 eV of the Fermi level the density of states, per eV and atom and averaged over about 0.1 eV, is highest (0.58) at +1.00 eV. It stays above half of that from +0.68 to +1.38 eV. Within 1.5 eV of the Fermi level it is lowest (0.25) at the upper end of that range."]}, "run_times": {"this_property": ["Our DFT code, r²SCAN single point with density of states, 2 runs (8 atoms, 9×9×9 k-mesh, 16×16×16 k-mesh for the density of states): 19 to 61 s each on 16 vCPUs.", "Of these, the runs added for the analysis of the shells (methods run: r²SCAN) used 16 vCPU-minutes.", "Of these, the runs added for the analysis of the Fermi level (methods run: r²SCAN) used 5.1 vCPU-minutes.", "A calculation may also rest on runs that weren't added for it."]}}